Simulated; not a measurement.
{"material": "amorphous SiO₂/largely crystalline HfO₂ with an oxide layer of 75% Lu and 25% Nb", "family": "dipole layers between amorphous silica and largely crystalline hafnia", "design": {"dopant": "Lu", "codopant": "Nb", "share": 25}, "added_cations_1e14_per_cm2": {"Lu": 5.44, "Nb": 1.81}, "method": "Learned potentials made this structure. NEP89 quenched the two films, and PET-MAD relaxed them, and then, with every mass set to 25 u, melted the middle of the stack at 5000 K, held it at 3200 K for 4.5 ps, cooled it to 1400 K in 9 ps and then to 100 K, and relaxed it. r²SCAN at 500 eV (PAW, Γ point, dipole correction) then relaxed it for up to 12 steps, towards 0.12 eV/Å. Atoms tagged 0 stayed where the potentials put them, and those tagged 2 moved as one body. The undoped stacks' and crystalline oxides' values were calculated beforehand in the DFT code, with the same PAW files. A threshold shift is the vacuum step of a blank, which is the same stack with a layer of HfO₂, less this stack's.", "check_against_measurements": "This method missed its check: for six elements, differences between mean shifts were 0.32 V off, where 0.25 was allowed and predicting no change gives 0.44. That supports a large change's direction, and not its size. The other quantities are unchecked. No measured shift was compared for Lu. No measured shift was compared for Nb.", "limits": "There is no silicon channel, gate metal or fixed charge, and the layer was put at the interface by hand. The potentials have no explicit long-range electrostatics. PET-MAD's energies favour large dipoles more than r²SCAN's do, so it probably exaggerates differences between layers. The slab's free faces can set its gap. The melt's height is fixed by an assumed volume for each oxide, which the added thickness mostly repeats.", "note": "This is one small glass. Its step scatters from glass to glass by 0.6 to 1.2 V, depending on the layer, so only the mean of many is a prediction. A state's shares are as the DFT code divides it among the atoms, and another division would give other shares.", "zero_of_the_shifts": "The blank only adds HfO₂ to HfO₂, which should shift nothing, yet its vacuum step lies 0.26 ± 0.05 V from that of the stack with no layer, for an unknown cause. So the zero of these shifts is unsure by about that much, and those from the blank were mostly more negative than the measured ones. This layer's mean shift is negative from the blank and positive from the stack with no layer, so the calculation doesn't show which way it moves a threshold.", "threshold_shift_of_all_cells_V": {"mean": -0.088, "standard_error": 0.078, "cells": 126, "mean_from_the_stack_with_no_layer": 0.186}, "r2SCAN": {"vacuum_step_hafnia_less_silica_eV": -1.695, "slab_gap_eV": 2.701, "highest_filled_state_shares": {"Si": 0.03, "O": 0.94, "Hf": 0.0, "Lu": 0.03, "Nb": 0.0}, "lowest_empty_state_shares": {"Si": 0.0, "O": 0.33, "Hf": 0.05, "Lu": 0.01, "Nb": 0.62}, "threshold_shift_V": -0.088, "largest_force_left_eV_per_angstrom": 0.08, "dopants": {"Lu": {"effective_coordination_number": 5.16, "oxygen_bond_angstrom": 2.211, "share_of_its_oxygens_on_Si": 0.63, "share_of_its_oxygens_on_Hf": 0.44}, "Nb": {"effective_coordination_number": 5.55, "oxygen_bond_angstrom": 1.982, "share_of_its_oxygens_on_Si": 0.33, "share_of_its_oxygens_on_Hf": 0.58}}, "Si_O_Si_bridges": 37, "oxygens_on_one_Si": 22, "O_O_bonds": 0}, "structure_from_the_learned_potentials": {"cell_angstrom": [10.5, 10.5, 29.0], "elements": "Si Si Si O O Si O Si O O O O O Si O Si O Si O O O Si O O Si O O O O O Si Si Si O Si Si O Si O O O O Si O Si O O O O O Si Si O O O Si Si O O O Si O O Si O O O O O O O O O O Hf O Hf Hf Hf O O Hf O O O O O O Hf Hf O Hf Hf O O Hf Hf O O Hf Hf Hf O O O Hf O Hf O Hf Hf O O O O O Hf O O Hf O O O O O O O O O O Hf O O O O O Hf O O Hf O O O Hf O O O Lu Lu O Nb O O Lu O O O O Lu Nb Lu O O Lu O O", "tags": "0111111110000101010111011111001000110011111001111100000000010000100101112111222211211221122121221212212121112212111211221111212112112221212222211111111111111111111111", "positions_angstrom": [[6.223, 4.49, 6.424], [5.883, 4.357, 9.529], [8.242, 2.489, 10.51], [2.721, 1.435, 12.064], [7.857, 7.025, 10.958], [0.829, 9.72, 14.914], [0.829, 4.774, 9.627], [8.207, 6.074, 12.238], [6.983, 5.127, 12.844], [4.187, 0.811, 5.773], [7.568, 8.087, 5.875], [6.368, 3.982, 7.952], [7.666, 4.291, 5.676], [2.788, 4.601, 15.415], [9.73, 7.758, 7.356], [3.619, 0.188, 11.573], [4.166, 2.169, 7.968], [5.464, 9.073, 13.622], [9.373, 4.705, 7.61], [8.849, 2.352, 12.013], [1.95, 1.064, 9.428], [2.493, 1.664, 15.536], [4.89, 8.663, 6.228], [1.703, 0.602, 14.486], [8.101, 6.787, 15.163], [5.906, 5.996, 9.842], [4.728, 7.639, 13.409], [6.495, 9.062, 10.32], [3.679, 10.112, 8.067], [10.27, 10.38, 7.084], [7.212, 10.218, 9.352], [9.988, 9.17, 8.098], [6.169, 7.696, 6.684], [6.127, 0.39, 8.249], [6.672, 7.448, 9.879], [0.545, 4.926, 11.314], [9.416, 6.224, 5.327], [9.2, 7.764, 5.822], [9.439, 3.009, 9.569], [1.444, 6.137, 11.79], [6.171, 3.339, 17.856], [9.871, 10.205, 14.232], [1.398, 10.156, 9.996], [8.571, 9.499, 8.775], [10.389, 3.931, 8.623], [4.428, 3.894, 9.989], [7.697, 1.004, 10.183], [7.028, 3.573, 10.419], [2.681, 9.477, 10.949], [6.213, 6.026, 18.303], [9.216, 4.729, 5.98], [3.746, 9.859, 6.447], [6.428, 7.874, 8.308], [5.076, 3.48, 5.818], [2.205, 9.547, 5.906], [0.645, 10.102, 5.751], [0.906, 2.618, 6.081], [0.977, 9.071, 8.718], [0.717, 1.18, 5.279], [1.072, 3.446, 11.752], [3.995, 2.358, 6.347], [5.842, 6.102, 6.386], [2.51, 2.918, 5.955], [4.596, 0.791, 8.73], [4.502, 0.904, 10.343], [0.59, 2.769, 7.701], [10.373, 3.712, 5.404], [9.463, 5.125, 11.746], [10.183, 8.895, 5.056], [1.497, 4.984, 16.278], [4.581, 10.125, 12.731], [2.604, 3.104, 14.787], [9.784, 4.668, 22.122], [0.277, 0.008, 11.113], [9.901, 7.167, 19.808], [0.911, 3.312, 19.729], [1.036, 0.533, 22.415], [6.284, 8.441, 23.512], [2.78, 3.194, 23.514], [6.284, 9.915, 22.123], [4.247, 4.782, 16.208], [9.743, 2.178, 19.765], [6.284, 1.942, 21.93], [1.068, 0.804, 20.266], [4.561, 8.442, 20.223], [4.532, 1.898, 23.887], [1.034, 1.903, 23.888], [4.623, 0.758, 20.334], [4.572, 9.935, 18.827], [9.784, 3.196, 23.515], [2.786, 9.918, 22.129], [8.003, 10.109, 18.37], [6.281, 3.193, 23.514], [6.089, 0.741, 18.155], [1.034, 7.151, 23.888], [9.787, 8.445, 23.516], [1.252, 4.816, 18.284], [2.784, 1.945, 21.929], [8.132, 0.441, 16.487], [4.534, 0.531, 22.414], [4.532, 5.779, 22.408], [5.412, 5.328, 14.365], [6.287, 7.191, 21.925], [2.892, 6.022, 18.349], [8.03, 1.898, 23.886], [9.936, 1.663, 16.399], [6.152, 3.526, 14.821], [2.757, 2.212, 19.81], [8.035, 7.148, 23.881], [1.033, 5.784, 22.412], [6.305, 2.206, 19.707], [1.03, 4.345, 23.941], [7.942, 6.424, 20.262], [2.931, 0.707, 18.512], [2.88, 3.484, 18.208], [4.533, 4.339, 23.936], [1.255, 10.054, 18.483], [9.111, 8.56, 18.704], [9.79, 1.947, 21.931], [2.785, 8.443, 23.514], [1.38, 1.796, 16.718], [9.885, 0.647, 18.39], [9.514, 3.085, 17.684], [4.612, 3.296, 19.969], [8.032, 4.34, 23.937], [1.018, 8.513, 19.79], [9.786, 9.918, 22.128], [7.952, 0.7, 20.142], [8.363, 8.325, 15.672], [6.283, 4.665, 22.122], [2.785, 7.391, 19.797], [4.61, 5.971, 20.23], [4.536, 7.146, 23.881], [2.783, 7.194, 21.928], [9.795, 7.197, 21.928], [0.627, 9.764, 16.518], [8.033, 5.78, 22.41], [8.034, 3.307, 19.836], [2.781, 4.667, 22.126], [8.034, 0.529, 22.415], [4.536, 9.588, 23.939], [8.033, 9.59, 23.94], [1.036, 9.593, 23.944], [4.558, 4.634, 18.351], [8.695, 6.816, 13.607], [6.461, 6.656, 15.222], [7.063, 9.068, 13.117], [8.068, 4.719, 17.886], [8.039, 3.226, 13.755], [9.919, 5.747, 18.411], [7.92, 9.915, 14.566], [5.846, 9.734, 15.093], [1.479, 8.441, 14.264], [2.602, 7.291, 13.021], [6.422, 8.744, 18.7], [3.942, 1.181, 15.96], [9.833, 2.519, 14.632], [1.157, 6.01, 20.262], [5.946, 1.625, 16.003], [6.169, 7.171, 19.802], [0.412, 1.518, 12.624], [8.566, 5.458, 15.936], [3.266, 5.516, 14.109], [2.695, 2.787, 10.355], [7.368, 1.209, 14.246], [2.977, 8.784, 18.248]]}, "structure_after_r2SCAN": {"cell_angstrom": [10.5, 10.5, 29.0], "elements": "Si Si Si O O Si O Si O O O O O Si O Si O Si O O O Si O O Si O O O O O Si Si Si O Si Si O Si O O O O Si O Si O O O O O Si Si O O O Si Si O O O Si O O Si O O O O O O O O O O Hf O Hf Hf Hf O O Hf O O O O O O Hf Hf O Hf Hf O O Hf Hf O O Hf Hf Hf O O O Hf O Hf O Hf Hf O O O O O Hf O O Hf O O O O O O O O O O Hf O O O O O Hf O O Hf O O O Hf O O O Lu Lu O Nb O O Lu O O O O Lu Nb Lu O O Lu O O", "tags": "0111111110000101010111011111001000110011111001111100000000010000100101112111222211211221122121221212212121112212111211221111212112112221212222211111111111111111111111", "positions_angstrom": [[6.223, 4.49, 6.424], [5.941, 4.401, 9.528], [8.256, 2.486, 10.467], [2.742, 1.554, 11.933], [8.126, 7.16, 10.69], [1.028, 9.922, 14.634], [0.856, 4.84, 9.527], [8.429, 6.334, 12.052], [7.171, 5.452, 12.629], [4.187, 0.811, 5.773], [7.568, 8.087, 5.875], [6.368, 3.982, 7.952], [7.666, 4.291, 5.676], [2.99, 4.848, 15.035], [9.73, 7.758, 7.356], [3.646, 0.292, 11.537], [4.166, 2.169, 7.968], [5.64, 9.263, 13.479], [9.373, 4.705, 7.61], [8.948, 2.418, 11.917], [2.009, 1.053, 9.376], [2.734, 1.89, 15.248], [4.89, 8.663, 6.228], [1.895, 0.814, 14.259], [8.31, 7.096, 14.91], [6.021, 6.024, 9.903], [4.97, 7.801, 13.199], [6.477, 9.072, 10.31], [3.679, 10.112, 8.067], [10.27, 10.38, 7.084], [7.211, 10.223, 9.345], [9.988, 9.17, 8.098], [6.169, 7.696, 6.684], [6.127, 0.39, 8.249], [6.756, 7.488, 9.838], [0.685, 5.073, 11.205], [9.416, 6.224, 5.327], [9.2, 7.764, 5.822], [9.451, 3.001, 9.532], [1.55, 6.342, 11.567], [6.435, 3.604, 17.485], [10.079, 10.451, 13.966], [1.419, 10.173, 9.958], [8.571, 9.499, 8.775], [10.389, 3.931, 8.623], [4.468, 3.99, 9.972], [7.701, 1.008, 10.174], [7.051, 3.578, 10.421], [2.738, 9.518, 10.95], [6.465, 6.292, 17.908], [9.216, 4.729, 5.98], [3.746, 9.859, 6.447], [6.428, 7.874, 8.308], [5.076, 3.48, 5.818], [2.205, 9.547, 5.906], [0.645, 10.102, 5.751], [0.906, 2.618, 6.081], [0.977, 9.071, 8.718], [0.717, 1.18, 5.279], [1.212, 3.61, 11.655], [3.995, 2.358, 6.347], [5.842, 6.102, 6.386], [2.51, 2.918, 5.955], [4.596, 0.791, 8.73], [4.566, 0.94, 10.326], [0.59, 2.769, 7.701], [10.373, 3.712, 5.404], [9.618, 5.241, 11.71], [10.183, 8.895, 5.056], [1.705, 5.232, 15.904], [4.596, 10.274, 12.719], [2.823, 3.321, 14.484], [10.08, 4.933, 21.729], [0.31, 0.036, 11.06], [10.187, 7.418, 19.431], [1.179, 3.573, 19.358], [1.331, 0.798, 22.022], [6.58, 8.706, 23.119], [3.076, 3.459, 23.121], [6.58, 10.18, 21.73], [4.435, 5.063, 15.856], [10.007, 2.449, 19.392], [6.58, 2.207, 21.536], [1.354, 1.071, 19.892], [4.841, 8.694, 19.824], [4.828, 2.163, 23.494], [1.33, 2.168, 23.494], [4.948, 1.002, 19.955], [4.862, 10.191, 18.433], [10.08, 3.461, 23.121], [3.081, 10.183, 21.735], [8.28, 10.366, 18.008], [6.577, 3.458, 23.121], [6.373, 1.011, 17.795], [1.33, 7.416, 23.495], [10.083, 8.71, 23.123], [1.516, 5.075, 17.906], [3.08, 2.21, 21.536], [8.407, 0.726, 16.165], [4.83, 0.796, 22.021], [4.828, 6.044, 22.014], [5.6, 5.664, 14.079], [6.583, 7.456, 21.532], [3.16, 6.284, 17.959], [8.326, 2.163, 23.492], [10.204, 1.903, 16.088], [6.38, 3.852, 14.55], [3.018, 2.486, 19.428], [8.331, 7.413, 23.488], [1.329, 6.049, 22.018], [6.568, 2.46, 19.342], [1.326, 4.61, 23.548], [8.223, 6.641, 19.858], [3.231, 0.964, 18.176], [3.144, 3.748, 17.83], [4.828, 4.604, 23.542], [1.544, 10.32, 18.128], [9.369, 8.832, 18.411], [10.086, 2.212, 21.537], [3.081, 8.708, 23.121], [1.647, 2.003, 16.46], [10.151, 0.899, 18.057], [9.782, 3.349, 17.346], [4.876, 3.56, 19.59], [8.328, 4.605, 23.543], [1.301, 8.764, 19.404], [10.082, 10.182, 21.734], [8.23, 0.964, 19.78], [8.586, 8.623, 15.444], [6.579, 4.93, 21.729], [3.065, 7.655, 19.394], [4.889, 6.234, 19.843], [4.831, 7.411, 23.488], [3.079, 7.46, 21.534], [10.091, 7.462, 21.535], [0.834, 9.952, 16.23], [8.329, 6.045, 22.016], [8.292, 3.572, 19.48], [3.077, 4.932, 21.732], [8.33, 0.794, 22.021], [4.832, 9.853, 23.546], [8.328, 9.854, 23.547], [1.332, 9.858, 23.551], [4.812, 4.9, 17.972], [8.894, 7.179, 13.352], [6.68, 6.946, 14.994], [7.194, 9.356, 12.883], [8.338, 4.996, 17.572], [8.266, 3.584, 13.532], [10.2, 6.017, 18.03], [8.104, 10.203, 14.3], [6.071, 9.916, 14.931], [1.68, 8.657, 13.961], [2.801, 7.592, 12.625], [6.712, 9.002, 18.336], [4.193, 1.422, 15.638], [10.064, 2.796, 14.365], [1.453, 6.266, 19.879], [6.18, 1.977, 15.715], [6.448, 7.426, 19.41], [0.496, 1.661, 12.477], [8.805, 5.73, 15.603], [3.451, 5.748, 13.731], [2.734, 2.865, 10.194], [7.541, 1.492, 14.006], [3.256, 9.05, 17.86]]}, "run_times": ["melt and quench of 2 cells with the learned potential PET-MAD, 64 runs (166 atoms): 3,004 to 6,030 s each on 4 vCPUs (AMD EPYC).", "r²SCAN relaxation, 127 runs (166 atoms): 113 to 1,209 s each on 16 vCPUs (AMD EPYC, Intel Xeon).", "HSE06 single point, 4 runs (166 atoms): 428 to 587 s each on 16 vCPUs (AMD EPYC)."]}